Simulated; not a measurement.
{"series": "Ions by the loss of H from the anilines 4-XC6H4NH2, in the gas", "what_changes": "the group X", "about": "These values are gathered from the members' own records, and the series may have further members that aren't given here. A pair of members is compared in the methods that have both. The methods disagree on it if two put it in opposite orders, each by more than any stated margin, and it's otherwise too close to tell if one is within that margin. Signs are counted likewise. A percentage is null where the mean size is within the margin. Agreement between methods doesn't show that they're right.", "quantities": [{"quantity": "the threshold at 0 K of dissociative attachment, with the electron on what is lost, in eV", "methods_and_checks": ["A threshold is the least energy that an electron has to bring for the parts at rest, with no barrier or resonance calculated, and a negative one means that the step gives out energy. Single points in PySCF, in a triple-zeta basis with diffuse functions (quadruple zeta for CCSD(T)), on ωB97X-D3(BJ) structures, with a shared spin–orbit shift and, unless the value is vertical, zero-point energy. A member may never have been made. Each ion has the lowest form that any start reached. Other isomers weren't searched for, and may lie lower. Thresholds of attachment aren't checked against measurements."], "members": [{"member": "e⁻ + aniline → C6H6N (SMILES [NH]c1ccccc1) + H⁻", "note": "In the reference determinant of B2GP-PLYP-D3(BJ), C6H6N (SMILES [NH]c1ccccc1) is a mixture of spins (⟨S²⟩ is 0.98, against 0.75 for a pure doublet), which makes B2GP-PLYP-D3(BJ) less sure.", "ωB97M-V": 3.13, "PBE0-D3(BJ)": 3.2, "r²SCAN-D4": 3.03, "B2GP-PLYP-D3(BJ)": 3.48, "CCSD(T)": 3.16}, {"member": "e⁻ + 4-MeC6H4NH2 → C7H8N (SMILES Cc1ccc([NH])cc1) + H⁻", "note": "In the reference determinant of B2GP-PLYP-D3(BJ), C7H8N (SMILES Cc1ccc([NH])cc1) is a mixture of spins (⟨S²⟩ is 0.98, against 0.75 for a pure doublet), which makes B2GP-PLYP-D3(BJ) less sure.", "ωB97M-V": 3.07, "PBE0-D3(BJ)": 3.13, "r²SCAN-D4": 2.96, "B2GP-PLYP-D3(BJ)": 3.42, "CCSD(T)": 3.11}, {"member": "e⁻ + 4-CF3C6H4NH2 → C7H5F3N (SMILES [NH]c1ccc(C(F)(F)F)cc1) + H⁻", "note": "In the reference determinant of B2GP-PLYP-D3(BJ), C7H5F3N (SMILES [NH]c1ccc(C(F)(F)F)cc1) is a mixture of spins (⟨S²⟩ is 0.99, against 0.75 for a pure doublet), which makes B2GP-PLYP-D3(BJ) less sure.", "ωB97M-V": 3.23, "PBE0-D3(BJ)": 3.3, "r²SCAN-D4": 3.13, "B2GP-PLYP-D3(BJ)": 3.59}, {"member": "e⁻ + 4-NCC6H4NH2 → C7H5N2 (SMILES N#Cc1ccc([NH])cc1) + H⁻", "note": "In the reference determinant of B2GP-PLYP-D3(BJ), C7H5N2 (SMILES N#Cc1ccc([NH])cc1) is a mixture of spins (⟨S²⟩ is 1.02, against 0.75 for a pure doublet), which makes B2GP-PLYP-D3(BJ) less sure.", "ωB97M-V": 3.23, "PBE0-D3(BJ)": 3.31, "r²SCAN-D4": 3.13, "B2GP-PLYP-D3(BJ)": 3.61, "CCSD(T)": 3.25}, {"member": "e⁻ + 1,4-C6H4(NH2)2 → C6H7N2 (SMILES [NH]c1ccc(N)cc1) + H⁻", "note": "In the reference determinant of B2GP-PLYP-D3(BJ), C6H7N2 (SMILES [NH]c1ccc(N)cc1) is a mixture of spins (⟨S²⟩ is 0.94, against 0.75 for a pure doublet), which makes B2GP-PLYP-D3(BJ) less sure.", "ωB97M-V": 2.89, "PBE0-D3(BJ)": 2.94, "r²SCAN-D4": 2.77, "B2GP-PLYP-D3(BJ)": 3.23, "CCSD(T)": 2.96}, {"member": "e⁻ + 4-MeOC6H4NH2 → C7H8NO (SMILES COc1ccc([NH])cc1) + H⁻", "note": "In the reference determinant of B2GP-PLYP-D3(BJ), C7H8NO (SMILES COc1ccc([NH])cc1) is a mixture of spins (⟨S²⟩ is 0.96, against 0.75 for a pure doublet), which makes B2GP-PLYP-D3(BJ) less sure.", "ωB97M-V": 2.97, "PBE0-D3(BJ)": 3.03, "r²SCAN-D4": 2.85, "B2GP-PLYP-D3(BJ)": 3.31, "CCSD(T)": 3.02}, {"member": "e⁻ + 4-FC6H4NH2 → C6H5FN (SMILES [NH]c1ccc(F)cc1) + H⁻", "note": "In the reference determinant of B2GP-PLYP-D3(BJ), C6H5FN (SMILES [NH]c1ccc(F)cc1) is a mixture of spins (⟨S²⟩ is 0.98, against 0.75 for a pure doublet), which makes B2GP-PLYP-D3(BJ) less sure.", "ωB97M-V": 3.07, "PBE0-D3(BJ)": 3.13, "r²SCAN-D4": 2.96, "B2GP-PLYP-D3(BJ)": 3.43, "CCSD(T)": 3.12}, {"member": "e⁻ + 4-ClC6H4NH2 → C6H5ClN (SMILES [NH]c1ccc(Cl)cc1) + H⁻", "note": "In the reference determinant of B2GP-PLYP-D3(BJ), C6H5ClN (SMILES [NH]c1ccc(Cl)cc1) is a mixture of spins (⟨S²⟩ is 0.99, against 0.75 for a pure doublet), which makes B2GP-PLYP-D3(BJ) less sure.", "ωB97M-V": 3.11, "PBE0-D3(BJ)": 3.17, "r²SCAN-D4": 2.99, "B2GP-PLYP-D3(BJ)": 3.47, "CCSD(T)": 3.14}], "agreement": {"margin": 0.05, "all methods": {"on_each_member's_sign": {"agree": 8, "disagree": 0}, "on_each_pair's_order": {"agree": 21, "disagree": 0, "too_close_to_tell": 7}}, "PBE0-D3(BJ) against ωB97M-V": {"on_each_member's_sign": {"agree": 8, "disagree": 0}, "on_each_pair's_order": {"agree": 23, "disagree": 0, "too_close_to_tell": 5}, "mean_difference": 0.0637, "mean_absolute_difference_as_percent_of_the_mean_size": 2.1, "mean_absolute_difference_in_changes_between_members_as_percent_of_their_mean_size": 7.4}, "r²SCAN-D4 against ωB97M-V": {"on_each_member's_sign": {"agree": 8, "disagree": 0}, "on_each_pair's_order": {"agree": 23, "disagree": 0, "too_close_to_tell": 5}, "mean_difference": -0.11, "mean_absolute_difference_as_percent_of_the_mean_size": 3.6, "mean_absolute_difference_in_changes_between_members_as_percent_of_their_mean_size": 7.7}, "B2GP-PLYP-D3(BJ) against ωB97M-V": {"on_each_member's_sign": {"agree": 8, "disagree": 0}, "on_each_pair's_order": {"agree": 22, "disagree": 0, "too_close_to_tell": 6}, "mean_difference": 0.355, "mean_absolute_difference_as_percent_of_the_mean_size": 11.5, "mean_absolute_difference_in_changes_between_members_as_percent_of_their_mean_size": 10.8}, "CCSD(T) against ωB97M-V": {"on_each_member's_sign": {"agree": 7, "disagree": 0}, "on_each_pair's_order": {"agree": 15, "disagree": 0, "too_close_to_tell": 6}, "mean_difference": 0.0414, "mean_absolute_difference_as_percent_of_the_mean_size": 1.4, "mean_absolute_difference_in_changes_between_members_as_percent_of_their_mean_size": 15.2}}}, {"quantity": "the threshold at 0 K of dissociative ionisation, in eV", "methods_and_checks": ["A threshold is the least energy that an electron has to bring for the parts at rest, with no barrier or resonance calculated, and a negative one means that the step gives out energy. Single points in PySCF, in a triple-zeta basis with diffuse functions (quadruple zeta for CCSD(T)), on ωB97X-D3(BJ) structures, with a shared spin–orbit shift and, unless the value is vertical, zero-point energy. A member may never have been made. Each ion has the lowest form that any start reached. Other isomers weren't searched for, and may lie lower. The check that follows covers only the members that are marked as within it. On 16 measured thresholds of dissociative ionisation (of halomethanes, three hydrides and three carbonyls), ωB97M-V is off by a mean of 0.25 eV (2.1%), which passes the limit of 3% that was set beforehand, as do its trends."], "members": [{"member": "e⁻ + aniline → C6H6N⁺ (from the SMILES [NH]c1ccccc1) + H + 2 e⁻", "note": "It's within the check.", "ωB97M-V": 11.85, "PBE0-D3(BJ)": 11.87, "r²SCAN-D4": 11.85, "B2GP-PLYP-D3(BJ)": 11.77, "CCSD(T)": 11.84}, {"member": "e⁻ + 4-MeC6H4NH2 → C7H8N⁺ (from the SMILES Cc1ccc([NH])cc1) + H + 2 e⁻", "note": "It's within the check.", "ωB97M-V": 11.38, "PBE0-D3(BJ)": 11.38, "r²SCAN-D4": 11.34, "B2GP-PLYP-D3(BJ)": 11.32, "CCSD(T)": 11.4}, {"member": "e⁻ + 4-CF3C6H4NH2 → C7H5F3N⁺ (from the SMILES [NH]c1ccc(C(F)(F)F)cc1) + H + 2 e⁻", "note": "It's within the check.", "ωB97M-V": 12.4, "PBE0-D3(BJ)": 12.4, "r²SCAN-D4": 12.36, "B2GP-PLYP-D3(BJ)": 12.33}, {"member": "e⁻ + 4-NCC6H4NH2 → C7H5N2⁺ (from the SMILES N#Cc1ccc([NH])cc1) + H + 2 e⁻", "note": "It's within the check.", "ωB97M-V": 12.53, "PBE0-D3(BJ)": 12.51, "r²SCAN-D4": 12.45, "B2GP-PLYP-D3(BJ)": 12.42, "CCSD(T)": 12.49}, {"member": "e⁻ + 1,4-C6H4(NH2)2 → C6H7N2⁺ (from the SMILES [NH]c1ccc(N)cc1) + H + 2 e⁻", "note": "It's within the check.", "ωB97M-V": 10.27, "PBE0-D3(BJ)": 10.27, "r²SCAN-D4": 10.24, "B2GP-PLYP-D3(BJ)": 10.21, "CCSD(T)": 10.23}, {"member": "e⁻ + 4-MeOC6H4NH2 → C7H8NO⁺ (from the SMILES COc1ccc([NH])cc1) + H + 2 e⁻", "note": "It's within the check.", "ωB97M-V": 10.75, "PBE0-D3(BJ)": 10.76, "r²SCAN-D4": 10.71, "B2GP-PLYP-D3(BJ)": 10.68, "CCSD(T)": 10.72}, {"member": "e⁻ + 4-FC6H4NH2 → C6H5FN⁺ (from the SMILES [NH]c1ccc(F)cc1) + H + 2 e⁻", "note": "It's within the check.", "ωB97M-V": 11.68, "PBE0-D3(BJ)": 11.69, "r²SCAN-D4": 11.64, "B2GP-PLYP-D3(BJ)": 11.63, "CCSD(T)": 11.69}, {"member": "e⁻ + 4-ClC6H4NH2 → C6H5ClN⁺ (from the SMILES [NH]c1ccc(Cl)cc1) + H + 2 e⁻", "note": "It's within the check.", "ωB97M-V": 11.73, "PBE0-D3(BJ)": 11.7, "r²SCAN-D4": 11.63, "B2GP-PLYP-D3(BJ)": 11.64, "CCSD(T)": 11.71}], "agreement": {"margin": 0.05, "all methods": {"on_each_member's_sign": {"agree": 8, "disagree": 0}, "on_each_pair's_order": {"agree": 27, "disagree": 0, "too_close_to_tell": 1}}, "PBE0-D3(BJ) against ωB97M-V": {"on_each_member's_sign": {"agree": 8, "disagree": 0}, "on_each_pair's_order": {"agree": 27, "disagree": 0, "too_close_to_tell": 1}, "mean_difference": -0.00125, "mean_absolute_difference_as_percent_of_the_mean_size": 0.1, "mean_absolute_difference_in_changes_between_members_as_percent_of_their_mean_size": 2.1}, "r²SCAN-D4 against ωB97M-V": {"on_each_member's_sign": {"agree": 8, "disagree": 0}, "on_each_pair's_order": {"agree": 27, "disagree": 0, "too_close_to_tell": 1}, "mean_difference": -0.0462, "mean_absolute_difference_as_percent_of_the_mean_size": 0.4, "mean_absolute_difference_in_changes_between_members_as_percent_of_their_mean_size": 3.7}, "B2GP-PLYP-D3(BJ) against ωB97M-V": {"on_each_member's_sign": {"agree": 8, "disagree": 0}, "on_each_pair's_order": {"agree": 27, "disagree": 0, "too_close_to_tell": 1}, "mean_difference": -0.0737, "mean_absolute_difference_as_percent_of_the_mean_size": 0.6, "mean_absolute_difference_in_changes_between_members_as_percent_of_their_mean_size": 2.5}, "CCSD(T) against ωB97M-V": {"on_each_member's_sign": {"agree": 7, "disagree": 0}, "on_each_pair's_order": {"agree": 20, "disagree": 0, "too_close_to_tell": 1}, "mean_difference": -0.0157, "mean_absolute_difference_as_percent_of_the_mean_size": 0.2, "mean_absolute_difference_in_changes_between_members_as_percent_of_their_mean_size": 3.2}}}, {"quantity": "the threshold at 0 K of dissociative attachment, with the electron on what remains, in eV", "methods_and_checks": ["A threshold is the least energy that an electron has to bring for the parts at rest, with no barrier or resonance calculated, and a negative one means that the step gives out energy. Single points in PySCF, in a triple-zeta basis with diffuse functions (quadruple zeta for CCSD(T)), on ωB97X-D3(BJ) structures, with a shared spin–orbit shift and, unless the value is vertical, zero-point energy. A member may never have been made. Each ion has the lowest form that any start reached. Other isomers weren't searched for, and may lie lower. Thresholds of attachment aren't checked against measurements."], "members": [{"member": "e⁻ + aniline → C6H6N⁻ (from the SMILES [NH]c1ccccc1) + H", "ωB97M-V": 2.33, "PBE0-D3(BJ)": 2.28, "r²SCAN-D4": 2.2, "B2GP-PLYP-D3(BJ)": 2.26, "CCSD(T)": 2.26}, {"member": "e⁻ + 4-MeC6H4NH2 → C7H8N⁻ (from the SMILES Cc1ccc([NH])cc1) + H", "ωB97M-V": 2.39, "PBE0-D3(BJ)": 2.33, "r²SCAN-D4": 2.25, "B2GP-PLYP-D3(BJ)": 2.32, "CCSD(T)": 2.32}, {"member": "e⁻ + 4-CF3C6H4NH2 → C7H5F3N⁻ (from the SMILES [NH]c1ccc(C(F)(F)F)cc1) + H", "ωB97M-V": 1.77, "PBE0-D3(BJ)": 1.72, "r²SCAN-D4": 1.64, "B2GP-PLYP-D3(BJ)": 1.7}, {"member": "e⁻ + 4-NCC6H4NH2 → C7H5N2⁻ (from the SMILES N#Cc1ccc([NH])cc1) + H", "ωB97M-V": 1.55, "PBE0-D3(BJ)": 1.46, "r²SCAN-D4": 1.38, "B2GP-PLYP-D3(BJ)": 1.47, "CCSD(T)": 1.48}, {"member": "e⁻ + 1,4-C6H4(NH2)2 → C6H7N2⁻ (from the SMILES [NH]c1ccc(N)cc1) + H", "ωB97M-V": 2.49, "PBE0-D3(BJ)": 2.47, "r²SCAN-D4": 2.42, "B2GP-PLYP-D3(BJ)": 2.43, "CCSD(T)": 2.41}, {"member": "e⁻ + 4-MeOC6H4NH2 → C7H8NO⁻ (from the SMILES COc1ccc([NH])cc1) + H", "ωB97M-V": 2.39, "PBE0-D3(BJ)": 2.36, "r²SCAN-D4": 2.29, "B2GP-PLYP-D3(BJ)": 2.32, "CCSD(T)": 2.32}, {"member": "e⁻ + 4-FC6H4NH2 → C6H5FN⁻ (from the SMILES [NH]c1ccc(F)cc1) + H", "ωB97M-V": 2.26, "PBE0-D3(BJ)": 2.21, "r²SCAN-D4": 2.14, "B2GP-PLYP-D3(BJ)": 2.18, "CCSD(T)": 2.2}, {"member": "e⁻ + 4-ClC6H4NH2 → C6H5ClN⁻ (from the SMILES [NH]c1ccc(Cl)cc1) + H", "ωB97M-V": 2.07, "PBE0-D3(BJ)": 2.01, "r²SCAN-D4": 1.94, "B2GP-PLYP-D3(BJ)": 1.99, "CCSD(T)": 2.0}], "agreement": {"margin": 0.05, "all methods": {"on_each_member's_sign": {"agree": 8, "disagree": 0}, "on_each_pair's_order": {"agree": 26, "disagree": 0, "too_close_to_tell": 2}}, "PBE0-D3(BJ) against ωB97M-V": {"on_each_member's_sign": {"agree": 8, "disagree": 0}, "on_each_pair's_order": {"agree": 26, "disagree": 0, "too_close_to_tell": 2}, "mean_difference": -0.0513, "mean_absolute_difference_as_percent_of_the_mean_size": 2.4, "mean_absolute_difference_in_changes_between_members_as_percent_of_their_mean_size": 6.3}, "r²SCAN-D4 against ωB97M-V": {"on_each_member's_sign": {"agree": 8, "disagree": 0}, "on_each_pair's_order": {"agree": 26, "disagree": 0, "too_close_to_tell": 2}, "mean_difference": -0.124, "mean_absolute_difference_as_percent_of_the_mean_size": 5.7, "mean_absolute_difference_in_changes_between_members_as_percent_of_their_mean_size": 8.7}, "B2GP-PLYP-D3(BJ) against ωB97M-V": {"on_each_member's_sign": {"agree": 8, "disagree": 0}, "on_each_pair's_order": {"agree": 27, "disagree": 0, "too_close_to_tell": 1}, "mean_difference": -0.0725, "mean_absolute_difference_as_percent_of_the_mean_size": 3.4, "mean_absolute_difference_in_changes_between_members_as_percent_of_their_mean_size": 2.1}, "CCSD(T) against ωB97M-V": {"on_each_member's_sign": {"agree": 7, "disagree": 0}, "on_each_pair's_order": {"agree": 20, "disagree": 0, "too_close_to_tell": 1}, "mean_difference": -0.07, "mean_absolute_difference_as_percent_of_the_mean_size": 3.2, "mean_absolute_difference_in_changes_between_members_as_percent_of_their_mean_size": 1.7}}}]}